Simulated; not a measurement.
{"film": "amorphous In–Zn oxide (In:Zn = 5:1)", "defect": "an oxygen vacancy", "method": "Plane-wave PAW DFT in VASP 6.6.1, with the potentials In_d, Ga_d_GW, Zn, O and H, at 450 eV, in a periodic amorphous cell of about 72 metal atoms, made self-consistent at the one k-point (¼, ¼, ¼). Each run begins with a rough one in PBEsol, which in a charged cell gives a BRMIX warning, as it starts from neutral atoms. Every run is a single point at a structure that r²SCAN relaxed in our DFT code, in a cell that a learned potential had quenched. A defect's structure is a minimum from a search about one site. It needn't be the lowest there, nor its charge the stable one. The cell has one defect for about 100 O, and a uniform background cancels any charge. Its O are matched to the perfect film's by the least movement, which also names any vacant site, and a distance from the defect is from the nearest of that site and its H. The O K edge is the absorption of X-rays by one O's 1s electron, in the dipole approximation, as the mean of three polarisations. The cell is made self-consistent, without spin, with a whole 1s electron or half of one taken from that O and from the cell, in the meta-GGA r²SCAN or LAK. With that density held, the empty levels are found at four special k-points. A line's energy is its level, plus the cost in total energy of the whole hole in the same functional, plus one constant for each method, which puts crystalline ZnO's highest peak at 537.6 eV, the median of seven published spectra, which span 1.1 eV. Lines are Gaussians, 1 eV wide at half height, and there are no vibrations or excitations of a second electron. Everything is for 528 to 548 eV. The edge is where the cross-section first reaches 0.25 Mb, the mean energy is weighted by it, and a peak is a maximum that stands out by 3% of the highest. An initial-state shift is the depth of r²SCAN's 1s level with no hole, less the mean in the perfect cell. For that, the levels of the half of the atoms that lie furthest from the defect are aligned with the perfect cell's. The O is the hydroxyl's, or at a vacancy the one within 4 Å whose level the vacancy changes most, up or down. It's compared with the O at the same site of the perfect film. A film's spectrum would be the mean over all its O. In, Ga and Zn count as bonded to O within 2.65, 2.35 and 2.5 Å, and to H within 2.45, 2.2 and 2.25, and H to O within 1.3.", "film's_making": "The film is modelled by 7 cubic, periodic and stoichiometric cells of 174 atoms, with no surface and no hydrogen of their own. A learned potential cooled each from a melt, at 30 K/ps from 1,900 to 700 K, at no pressure. Most compositions were cooled more slowly, but those like this one then tend to crystallise. 1 more of this film's cells was dropped for beginning to crystallise. r²SCAN relaxed the cells to zero pressure, though a cube keeps a shear stress of about 1 GPa, and aged them: it put a vacancy (neutral, and +2) or a proton at each O, or a hydride beside each metal atom, relaxed, undid that and relaxed again, and kept any form that was over 0.04 eV lower with no O–O or metal–metal bond. A wider search can still find lower ones. A sputtered or ALD film isn't made so, and its structure may differ.", "known_errors": "At three sites in r²SCAN with a whole hole, a 3×3×3 mesh in place of the four k-points changed the cross-section by 1% on average, and moved the edge and peaks by at most 0.1 eV, though a faint peak can come or go. No larger cell was tried, and no second code has repeated a spectrum.", "lab_check": "Six measured peaks of crystalline β-Ga₂O₃, In₂O₃ and Mg(OH)₂ were compared with our nearest ones. On the scale that we had fixed beforehand, from the highest peaks of ZnO and MgO, r²SCAN's with a whole hole were 1.0 eV off on average, or 30% of the peaks' spacing, which misses our bar of 15%. That matched different peaks of MgO, so after seeing the spectra we set the scale here on ZnO alone. On it the miss is 0.5 eV (15%) with a whole hole in either functional, which is no fresh test. Half a hole does as well on the oxides, but gives no separate first peak in the hydroxide. The heights weren't checked, and we found no measured spectrum of a film like these or of a defect.", "series": "O K edges: oxygen vacancies in amorphous In–Zn oxide (In:Zn = 5:1)", "cell": {"name": "cell 4, site 76", "atoms_with_no_defect": "In60 Zn12 O102", "side_Å": 13.25, "film's_density_g/cm³": 6.63}, "charge": "0", "metals_about_the_vacant_site_in_the_perfect_film": "In3", "atoms_within_4_Å_of_the_defect_or_described_below,_by_their_numbers_in_this_cell,_xyz_in_Å": "the vacant site: 0.00 0.00 0.00; In 21: -0.14 1.33 -0.75; In 8: 1.63 -0.91 -0.10; In 7: 0.03 1.58 2.14; O 142: -1.36 -2.42 -0.09; O 90: -1.38 -0.08 2.41; O 163: -1.58 2.19 0.72; O 141: 1.38 2.31 0.75; In 35: -2.20 -1.00 -1.40; O 88: -1.64 0.89 -2.18; Zn 64: -0.82 -1.92 1.99; O 170: 0.95 -2.47 1.27; O 73: 0.14 -1.16 -2.79; O 80: 1.76 0.55 2.82; O 81: 2.80 -0.08 -1.93; O 172: 0.88 2.71 -1.99; O 166: 2.05 -2.68 -1.25; O 99: -3.53 -0.82 0.36; O 104: 3.56 -0.51 0.79; In 46: -3.33 1.05 1.47; In 32: 0.31 -3.80 -0.28; In 28: 3.21 1.55 1.53", "about_this_form": ["In r²SCAN this form's highest filled level lies 0.3 to 0.7 eV under the conduction edge. "], "O": "atom 141", "is": "the most changed O within 4 Å", "neighbours_(and_how_many_O_each_metal_has)": "Zn at 1.89 Å (4 O), In at 2.07 Å (5 O), In at 2.14 Å (5 O), In at 2.34 Å (4 O)", "from_the_defect_Å": 2.79, "in_the_perfect_film": "Zn at 1.85 Å (4 O), In at 2.04 Å (5 O), In at 2.04 Å (6 O)", "moved_from_there_Å": 0.15, "initial-state_shift_in_r²SCAN_eV": 0.3, "of_which_the_change_from_the_perfect_film_eV": 0.98, "absorption_in_the_perfect_film": {"cross-section_in_Mb_at_every_0.5_eV_from_528_eV": {"r²SCAN, whole hole": "0.00 0.00 0.00 0.01 0.02 0.06 0.13 0.23 0.31 0.39 0.56 0.75 0.81 0.80 0.81 0.79 0.75 0.76 0.76 0.76 0.70 0.62 0.64 0.61 0.57 0.56 0.50 0.41 0.37 0.37 0.35 0.33 0.33 0.33 0.33 0.33 0.32 0.32 0.36 0.42 0.46", "r²SCAN, half a hole": "0.00 0.00 0.01 0.03 0.06 0.11 0.19 0.25 0.27 0.35 0.54 0.68 0.75 0.84 0.90 0.85 0.81 0.84 0.87 0.90 0.86 0.86 0.83 0.72 0.69 0.70 0.64 0.56 0.54 0.48 0.43 0.40 0.39 0.39 0.40 0.36 0.34 0.36 0.42 0.47 0.47", "LAK, whole hole": "0.00 0.00 0.00 0.01 0.02 0.07 0.14 0.24 0.31 0.39 0.58 0.80 0.85 0.79 0.81 0.81 0.76 0.76 0.73 0.71 0.63 0.55 0.58 0.56 0.52 0.53 0.49 0.40 0.36 0.37 0.34 0.33 0.33 0.33 0.32 0.33 0.33 0.33 0.36 0.41 0.43"}, "peaks_in_eV_(and_Mb)": {"r²SCAN, whole hole": "534.1 (0.81)", "r²SCAN, half a hole": "535.0 (0.90), 537.4 (0.90)", "LAK, whole hole": "533.8 (0.86), 535.2 (0.82), 539.1 (0.59)"}, "edge_eV": {"r²SCAN, whole hole": 531.58, "r²SCAN, half a hole": 531.58, "LAK, whole hole": 531.58}, "mean_energy_eV": {"r²SCAN, whole hole": 538.59, "r²SCAN, half a hole": 538.79, "LAK, whole hole": 538.53}}, "absorption_with_the_defect": {"cross-section_in_Mb_at_every_0.5_eV_from_528_eV": {"r²SCAN, whole hole": "0.00 0.00 0.00 0.00 0.01 0.04 0.13 0.27 0.39 0.47 0.57 0.68 0.81 0.94 1.02 0.91 0.73 0.65 0.60 0.60 0.67 0.67 0.60 0.58 0.54 0.46 0.42 0.44 0.44 0.41 0.40 0.40 0.40 0.40 0.35 0.34 0.37 0.38 0.37 0.38 0.41", "r²SCAN, half a hole": "0.00 0.00 0.00 0.01 0.05 0.11 0.21 0.32 0.41 0.48 0.57 0.70 0.82 1.00 1.09 1.00 0.88 0.76 0.70 0.76 0.83 0.80 0.80 0.76 0.64 0.53 0.52 0.55 0.53 0.50 0.48 0.49 0.48 0.43 0.41 0.43 0.43 0.42 0.41 0.45 0.46", "LAK, whole hole": "0.00 0.00 0.00 0.00 0.01 0.05 0.15 0.29 0.39 0.47 0.57 0.71 0.87 0.97 0.97 0.82 0.68 0.63 0.58 0.58 0.63 0.61 0.55 0.54 0.50 0.43 0.40 0.41 0.42 0.41 0.40 0.40 0.41 0.39 0.34 0.34 0.37 0.38 0.36 0.37 0.39"}, "peaks_in_eV_(and_Mb)": {"r²SCAN, whole hole": "535.0 (1.02), 538.2 (0.68)", "r²SCAN, half a hole": "534.9 (1.09), 538.0 (0.83), 541.6 (0.55)", "LAK, whole hole": "534.8 (0.99), 538.1 (0.64)"}, "edge_eV": {"r²SCAN, whole hole": 531.43, "r²SCAN, half a hole": 531.18, "LAK, whole hole": 531.36}, "mean_energy_eV": {"r²SCAN, whole hole": 538.6, "r²SCAN, half a hole": 538.7, "LAK, whole hole": 538.56}}, "change_from_the_perfect_film_eV": {"edge": {"r²SCAN, whole hole": -0.16, "r²SCAN, half a hole": -0.39, "LAK, whole hole": -0.22}, "mean energy": {"r²SCAN, whole hole": 0.01, "r²SCAN, half a hole": -0.09, "LAK, whole hole": 0.02}}, "run_times": ["r²SCAN ground state, with core levels and field gradients, in VASP, 2 runs (173 to 174 atoms): 573 to 800 s each on 16 vCPUs (Intel Xeon).", "r²SCAN single point with a core hole, and its absorption at that density, in VASP, 2 runs (173 to 174 atoms): 2,027 to 2,215 s each on 16 vCPUs (AMD EPYC, Intel Xeon).", "r²SCAN single point with half a core hole, and its absorption at that density, in VASP, 2 runs (173 to 174 atoms): 1,543 to 1,757 s each on 16 vCPUs (AMD EPYC).", "LAK single point with a core hole, and its absorption at that density, in VASP, 2 runs (173 to 174 atoms): 1,816 to 3,380 s each on 16 vCPUs (AMD EPYC, Intel Xeon).", "LAK ground state, with core levels and field gradients, in VASP, 2 runs (173 to 174 atoms): 756 to 1,028 s each on 16 vCPUs (AMD EPYC, Intel Xeon)."]}